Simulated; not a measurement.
{"case": "Ge in place of Ga or In at the interface of In₀.₂₅Ga₀.₇₅As on GaAs(001)", "method": "The results below are calculated by density functional theory, and not measured. Each follows the name of its functional. The learned potential PET-MAD relaxed 110 starting structures. From its lowest and displacements of the best, r²SCAN in our DFT code (PAW, 500 eV, Gaussian smearing of 0.1 eV) relaxed 22 to 0.02 eV/Å on a shifted 3×3 k-mesh, and gave the listed sites' values on 7×7. The cell keeps the clean superlattice's size. HSE06, also in our DFT code, ran on the whole cell at r²SCAN's structures. Its value is its difference from r²SCAN on 2×2, added to r²SCAN's. Taking that on 2×2 with another shift instead moves the energies and shifts that are given by up to 0.01 eV. Band edges are the bulk crystal's in the same functional, placed in the cell by the potential at its atoms. For the lower density, only each region's lowest site, and any undistorted rival of a distorted one, were relaxed again by r²SCAN in a wider cell, with spin where they had it and values on 4×4. The meshes leave a change of under about 0.03 eV between the densities unresolved. A site has spin only where a moment is given. Nothing has spin–orbit coupling.", "check_against_measurements": "Eight partition energies, of B, P and As between Si or Ge and SiGe and of Be and Zn at junctions on GaAs and InP, were compared with values worked out from measured concentrations, after scaling to the measured alloy where that differed. r²SCAN had the preferred side right in all eight and missed them by 0.05 eV (root mean square), and HSE06 by 0.07 eV, against 0.12 eV for guessing no preference. Arsenic was tested only against Ge, and the values on Si are means over two ordered alloys, of which that with 25% Ge gave P no preference. No measurement tested the segregation energies to the interface itself, the shifts, the offsets, any interstitial, any other dopant or host, or any other sort of junction.", "numerical_checks": "In 13 cases at such junctions, r²SCAN single points in VASP came within 0.02 eV of our DFT code's for one segregation energy each and any shift, and a finer k-mesh moved those by up to 0.02 eV. A longer search found no lower site for that energy. In eight more, with Li, Na, Cu, Br, Tl, Pb, Sc and Cd, r²SCAN in VASP came within 0.03 eV.", "limits": "This is one ordered interface at 0 K, with one dopant atom in each cell. It has no steps, dislocations, vacancies, clusters or second phases, which can dominate a real sample, and nothing tests whether so much of the dopant would dissolve.", "interface": "Calculated figures here are r²SCAN's, unless another method is named. The cell is a coherent (001) superlattice of 28 Å of GaAs and 29 Å of In₀.₂₅Ga₀.₇₅As, in the zinc-blende structure, at r²SCAN's lattice constant of GaAs (a = 5.667 Å). The In₀.₂₅Ga₀.₇₅As is compressed by 2.0% in the plane. The In₀.₂₅Ga₀.₇₅As is an ordered stand-in for the random alloy, in which every As has one In and three Ga neighbours. Its cation planes are alternately half In and pure Ga, and the boundary is taken at the plane of Ga before the first with In. The atoms and the period were relaxed in r²SCAN from the ideal lattice's sites. No intermixed or stepped interface was tried, and there are no dislocations.", "definitions": "The segregation energy is that of the cell with Ge on the lowest site found at the interface, less that with it on the lowest found in one side's interior, both in place of Ga or In. It is negative where the dopant prefers the interface, which reaches from about 3.5 Å under the boundary to 3.7 Å over it. The boundary is the height at which GaAs, below, meets In₀.₂₅Ga₀.₇₅As. The energies in sites count from that lowest site at the interface. Every cell is neutral and has one dopant, so in an interior too the dopants form a sheet. Its carriers can pass to the other side, 1 to 2 nm away, so that reference isn't a bulk crystal's at a set Fermi level. The shift is the rise that the dopant gives to the bands of In₀.₂₅Ga₀.₇₅As against those of GaAs, from the electrostatic potential at each side's deep atoms, followed along its slope to the boundary. Only one of the cell's two interfaces is doped. An offset is the edge of In₀.₂₅Ga₀.₇₅As less that of GaAs. Sites that replace different atoms are compared at the chemical potentials that the crystals GaAs and InGa₃As₄ set. It wasn't tried in place of As or as an interstitial, where it may lie lower.", "dopant_density_in_1e14_per_cm2": 1.56, "segregation_energy_eV": {"from the interior of GaAs": {"r2SCAN": -0.04, "HSE06": -0.04}, "from the interior of In₀.₂₅Ga₀.₇₅As": {"r2SCAN": 0.04, "HSE06": 0.03}}, "band_offset_shift_eV": {"r2SCAN": null, "HSE06": null}, "lowest_site_at_the_interface": {"relaxed_in": "r2SCAN", "place": "the third atomic layer of GaAs", "sort": "in place of Ga", "height_over_the_boundary_A": -2.8, "neighbours": "4 As at 2.53 to 2.54 Å", "replaces_atom": 71}, "partition_energy_eV": {"inside In₀.₂₅Ga₀.₇₅As less inside GaAs": {"r2SCAN": -0.07, "HSE06": -0.06}}, "band_offsets_eV": {"r2SCAN": {"clean": {"valence": 0.11, "conduction": -0.23}}, "HSE06": {"clean": {"valence": 0.12, "conduction": -0.24}}}, "at_a_lower_density_in_r2SCAN": {"dopant_density_in_1e14_per_cm2": 0.78, "segregation_energy_eV": {"from the interior of GaAs": -0.03, "from the interior of In₀.₂₅Ga₀.₇₅As": 0.06}, "band_offset_shift_eV": null, "neighbours_at_the_interface": "4 As at 2.51 Å"}, "sites": [{"relaxed_in": "r2SCAN", "place": "the interior of GaAs", "sort": "in place of Ga", "height_over_the_boundary_A": -14.2, "neighbours": "4 As at 2.53 Å", "replaces_atom": 37, "counts_as_the_interface": false, "energy_eV": {"r2SCAN": 0.04, "HSE06": 0.04}}, {"relaxed_in": "r2SCAN", "place": "the seventh atomic layer of GaAs", "sort": "in place of Ga", "height_over_the_boundary_A": -8.5, "neighbours": "4 As at 2.53 Å", "replaces_atom": 53, "counts_as_the_interface": false, "energy_eV": {"r2SCAN": 0.04}}, {"relaxed_in": "r2SCAN", "place": "the third atomic layer of GaAs", "sort": "in place of Ga", "height_over_the_boundary_A": -2.9, "neighbours": "4 As at 2.52 to 2.53 Å", "replaces_atom": 69, "counts_as_the_interface": true, "energy_eV": {"r2SCAN": 0.05}, "band_offset_shift_eV": {"r2SCAN": null}}, {"relaxed_in": "r2SCAN", "place": "the third atomic layer of GaAs", "sort": "in place of Ga", "height_over_the_boundary_A": -2.8, "neighbours": "4 As at 2.53 to 2.54 Å", "replaces_atom": 71, "counts_as_the_interface": true, "energy_eV": {"r2SCAN": 0.0, "HSE06": 0.0}, "band_offset_shift_eV": {"r2SCAN": null, "HSE06": null}}, {"relaxed_in": "r2SCAN", "place": "the first atomic layer of GaAs", "sort": "in place of Ga", "height_over_the_boundary_A": 0.0, "neighbours": "4 As at 2.52 to 2.53 Å", "replaces_atom": 77, "counts_as_the_interface": true, "energy_eV": {"r2SCAN": 0.0, "HSE06": 0.0}, "band_offset_shift_eV": {"r2SCAN": null, "HSE06": null}}, {"relaxed_in": "r2SCAN", "place": "the second atomic layer of In₀.₂₅Ga₀.₇₅As", "sort": "in place of Ga", "height_over_the_boundary_A": 3.0, "neighbours": "4 As at 2.52 to 2.53 Å", "replaces_atom": 87, "counts_as_the_interface": true, "energy_eV": {"r2SCAN": 0.0}, "band_offset_shift_eV": {"r2SCAN": null}}, {"relaxed_in": "r2SCAN", "place": "the interior of In₀.₂₅Ga₀.₇₅As", "sort": "in place of Ga", "height_over_the_boundary_A": 11.8, "neighbours": "4 As at 2.52 Å", "replaces_atom": 109, "counts_as_the_interface": false, "energy_eV": {"r2SCAN": -0.04}}, {"relaxed_in": "r2SCAN", "place": "the interior of In₀.₂₅Ga₀.₇₅As", "sort": "in place of Ga", "height_over_the_boundary_A": 14.7, "neighbours": "4 As at 2.53 Å", "replaces_atom": 119, "counts_as_the_interface": false, "energy_eV": {"r2SCAN": -0.04, "HSE06": -0.03}}], "change_in_an_electrons_potential_energy": {"about": "In r²SCAN, with the dopant on that lowest site: the median over the other atoms in slices of 4 Å, against the deep atoms of GaAs.", "height_over_the_boundary_A": [-26, -22, -18, -14, -10, -6, -2, 1, 6, 10, 14, 18, 22, 26, 29], "eV": [0.06, 0.04, 0.03, 0.0, -0.03, -0.12, -0.12, -0.05, 0.02, 0.06, 0.08, 0.08, 0.08, 0.08, 0.07]}, "why_null": ["For r²SCAN's shift, HSE06's shift, the lower density's shift and a shift in sites: the doped cell has a partly filled band or bent bands, so that the shift depends on where it's read."], "structures": {"about": "Cartesian positions in Å, both relaxed in r²SCAN. The doped one has the lowest site at the interface, and began from PET-MAD's relaxed structure. Atoms count from 1.", "cell": [[8.0147, 0.0, 0.0], [0.0, 8.0147, 0.0], [0.0, 0.0, 57.7388]], "boundary_z": 27.62, "clean": ["As 4.007 2.028 0.699", "As -0.001 6.035 0.699", "As 4.007 5.987 0.699", "As -0.001 1.980 0.699", "Ga -0.001 0.000 2.137", "Ga 4.007 4.008 2.137", "Ga 4.007 0.000 2.095", "Ga -0.001 4.007 2.095", "As 2.012 0.000 3.533", "As 6.020 4.007 3.533", "As 6.001 0.000 3.533", "As 1.994 4.007 3.533", "Ga 2.003 2.004 4.950", "Ga 6.010 6.011 4.950", "Ga 2.003 6.011 4.950", "Ga 6.011 2.004 4.950", "As 4.007 2.006 6.367", "As 0.000 6.014 6.367", "As 4.007 6.008 6.367", "As 0.000 2.001 6.367", "Ga 0.000 0.000 7.786", "Ga 4.007 4.007 7.786", "Ga 4.007 0.000 7.781", "Ga -0.001 4.007 7.781", "As 2.004 0.000 9.200", "As 6.011 4.007 9.201", "As 6.010 0.000 9.201", "As 2.002 4.007 9.201", "Ga 2.003 2.003 10.618", "Ga 6.010 6.011 10.617", "Ga 2.003 6.011 10.617", "Ga 6.011 2.004 10.618", "As 4.007 2.003 12.034", "As 0.000 6.011 12.034", "As 4.007 6.010 12.034", "As 0.000 2.003 12.034", "Ga 0.000 0.000 13.451", "Ga 4.007 4.007 13.451", "Ga 4.007 -0.001 13.451", "Ga 0.000 4.007 13.451", "As 2.003 -0.001 14.868", "As 6.010 4.007 14.868", "As 6.011 0.000 14.868", "As 2.004 4.007 14.868", "Ga 2.003 2.003 16.285", "Ga 6.011 6.011 16.285", "Ga 2.003 6.010 16.285", "Ga 6.011 2.003 16.285", "As 4.007 2.002 17.702", "As 0.000 6.009 17.702", "As 4.007 6.011 17.702", "As 0.000 2.004 17.702", "Ga 0.000 -0.001 19.116", "Ga 4.007 4.007 19.117", "Ga 4.007 -0.001 19.121", "Ga 0.000 4.006 19.121", "As 2.001 -0.001 20.536", "As 6.008 4.007 20.536", "As 6.013 -0.001 20.536", "As 2.006 4.006 20.536", "Ga 2.003 2.003 21.953", "Ga 6.011 6.010 21.953", "Ga 2.003 6.010 21.952", "Ga 6.010 2.003 21.953", "As 4.007 1.994 23.369", "As -0.001 6.001 23.369", "As 4.007 6.020 23.369", "As -0.001 2.012 23.369", "Ga -0.001 -0.001 24.765", "Ga 4.007 4.007 24.765", "Ga 4.006 0.000 24.808", "Ga -0.001 4.007 24.808", "As 1.979 0.000 26.203", "As 5.986 4.007 26.203", "As 6.034 -0.001 26.203", "As 2.027 4.007 26.203", "Ga 2.003 2.003 27.622", "Ga 6.010 6.011 27.622", "Ga 2.002 6.011 27.622", "Ga 6.010 2.003 27.622", "As 4.006 1.900 29.031", "As -0.001 5.907 29.031", "As 4.006 6.116 29.031", "As -0.001 2.108 29.031", "In -0.002 0.000 30.529", "In 4.005 4.008 30.529", "Ga 4.006 0.001 30.583", "Ga -0.002 4.008 30.583", "As 2.067 0.001 32.084", "As 6.074 4.008 32.084", "As 5.945 0.001 32.084", "As 1.937 4.008 32.084", "Ga 2.002 2.005 33.498", "Ga 6.009 6.012 33.498", "Ga 2.002 6.012 33.497", "Ga 6.009 2.004 33.498", "As 4.006 1.923 34.911", "As -0.002 5.930 34.911", "As 4.005 6.093 34.911", "As -0.002 2.086 34.911", "In -0.001 0.001 36.434", "In 4.006 4.009 36.435", "Ga 4.006 0.001 36.441", "Ga -0.002 4.008 36.442", "As 2.079 0.001 37.966", "As 6.086 4.008 37.966", "As 5.934 0.001 37.965", "As 1.926 4.008 37.966", "Ga 2.003 2.005 39.379", "Ga 6.010 6.012 39.380", "Ga 2.002 6.012 39.379", "Ga 6.010 2.004 39.379", "As 4.006 1.927 40.793", "As -0.001 5.934 40.793", "As 4.006 6.090 40.793", "As -0.001 2.083 40.793", "In 0.000 0.001 42.320", "In 4.008 4.008 42.320", "Ga 4.007 0.001 42.320", "Ga 0.000 4.008 42.320", "As 2.081 0.001 43.848", "As 6.089 4.008 43.848", "As 5.933 0.001 43.847", "As 1.925 4.008 43.847", "Ga 2.003 2.005 45.261", "Ga 6.011 6.012 45.262", "Ga 2.003 6.012 45.261", "Ga 6.010 2.004 45.261", "As 4.007 1.928 46.675", "As 0.000 5.936 46.675", "As 4.007 6.088 46.675", "As 0.000 2.080 46.675", "In 0.000 0.001 48.206", "In 4.008 4.008 48.207", "Ga 4.007 0.001 48.199", "Ga 0.000 4.008 48.199", "As 2.085 0.001 49.730", "As 6.093 4.008 49.730", "As 5.930 0.000 49.729", "As 1.923 4.008 49.730", "Ga 2.004 2.004 51.143", "Ga 6.011 6.012 51.143", "Ga 2.004 6.011 51.143", "Ga 6.011 2.004 51.143", "As 4.007 1.939 52.557", "As 0.000 5.947 52.557", "As 4.007 6.076 52.557", "As 0.000 2.068 52.557", "In 0.000 0.000 54.111", "In 4.007 4.007 54.112", "Ga 4.007 0.000 54.058", "Ga 0.000 4.007 54.058", "As 2.108 0.000 55.610", "As 6.115 4.007 55.610", "As 5.906 0.000 55.609", "As 1.899 4.008 55.610", "Ga 2.003 2.004 57.019", "Ga 6.011 6.011 57.019", "Ga 2.003 6.011 57.019", "Ga 6.010 2.004 57.019"], "doped": ["As 4.003 2.041 0.687", "As -0.004 6.048 0.687", "As 4.003 6.000 0.687", "As -0.004 1.993 0.687", "Ga -0.003 0.013 2.124", "Ga 4.004 4.020 2.124", "Ga 4.004 0.013 2.080", "Ga -0.003 4.020 2.081", "As 2.010 0.013 3.517", "As 6.017 4.020 3.518", "As 5.998 0.013 3.517", "As 1.991 4.020 3.518", "Ga 2.001 2.016 4.933", "Ga 6.008 6.024 4.933", "Ga 2.001 6.024 4.933", "Ga 6.008 2.016 4.933", "As 4.004 2.019 6.348", "As -0.003 6.027 6.348", "As 4.004 6.021 6.349", "As -0.003 2.013 6.348", "Ga -0.003 0.013 7.766", "Ga 4.005 4.020 7.765", "Ga 4.005 0.013 7.762", "Ga -0.003 4.020 7.759", "As 2.002 0.013 9.180", "As 6.010 4.020 9.177", "As 6.008 0.013 9.180", "As 1.999 4.020 9.177", "Ga 2.000 2.017 10.593", "Ga 6.009 6.022 10.593", "Ga 2.000 6.022 10.593", "Ga 6.009 2.017 10.593", "As 4.005 2.018 12.007", "As -0.002 6.023 12.010", "As 4.005 6.021 12.006", "As -0.002 2.017 12.010", "Ga -0.002 0.012 13.424", "Ga 4.005 4.020 13.425", "Ga 4.005 0.012 13.416", "Ga -0.002 4.020 13.427", "As 2.005 0.012 14.834", "As 6.007 4.019 14.843", "As 6.005 0.012 14.834", "As 2.002 4.019 14.843", "Ga 2.004 2.011 16.253", "Ga 6.006 6.027 16.254", "Ga 2.004 6.027 16.254", "Ga 6.006 2.011 16.253", "As 4.005 2.014 17.676", "As -0.003 6.029 17.663", "As 4.005 6.024 17.676", "As -0.003 2.008 17.661", "Ga -0.003 0.011 19.086", "Ga 4.004 4.019 19.091", "Ga 4.004 0.012 19.094", "Ga -0.003 4.017 19.064", "As 1.998 0.011 20.513", "As 6.017 4.018 20.493", "As 6.011 0.011 20.513", "As 1.991 4.018 20.494", "Ga 1.990 2.024 21.918", "Ga 6.019 6.013 21.915", "Ga 1.989 6.013 21.916", "Ga 6.019 2.024 21.917", "As 4.004 2.052 23.317", "As -0.004 6.009 23.352", "As 4.004 5.982 23.313", "As -0.004 2.030 23.353", "Ga -0.005 0.013 24.739", "Ga 4.003 4.019 24.768", "Ge 4.002 0.010 24.809", "Ga -0.004 4.020 24.800", "As 1.907 0.014 26.244", "As 5.987 4.020 26.202", "As 6.097 0.014 26.243", "As 2.019 4.020 26.201", "Ga 1.983 2.028 27.642", "Ga 6.019 6.014 27.641", "Ga 1.984 6.014 27.641", "Ga 6.020 2.028 27.642", "As 4.002 1.910 29.032", "As -0.006 5.903 29.062", "As 4.002 6.129 29.032", "As -0.006 2.139 29.063", "In -0.007 0.013 30.535", "In 4.000 4.019 30.537", "Ga 4.000 0.012 30.592", "Ga -0.008 4.021 30.636", "As 2.060 0.012 32.092", "As 6.055 4.020 32.111", "As 5.940 0.012 32.093", "As 1.944 4.020 32.110", "Ga 2.001 2.013 33.514", "Ga 5.997 6.027 33.515", "Ga 2.002 6.027 33.514", "Ga 5.997 2.013 33.514", "As 3.999 1.928 34.932", "As -0.008 5.943 34.919", "As 3.999 6.110 34.932", "As -0.008 2.096 34.919", "In -0.008 0.012 36.443", "In 3.999 4.019 36.445", "Ga 3.999 0.012 36.465", "Ga -0.009 4.019 36.449", "As 2.067 0.011 37.979", "As 6.079 4.018 37.974", "As 5.931 0.011 37.979", "As 1.918 4.018 37.974", "Ga 1.994 2.016 39.389", "Ga 6.004 6.021 39.389", "Ga 1.994 6.021 39.389", "Ga 6.004 2.016 39.389", "As 3.999 1.937 40.799", "As -0.008 5.943 40.802", "As 3.999 6.099 40.799", "As -0.008 2.094 40.802", "In -0.007 0.011 42.326", "In 4.000 4.018 42.326", "Ga 4.000 0.011 42.324", "Ga -0.007 4.018 42.329", "As 2.075 0.011 43.851", "As 6.081 4.018 43.853", "As 5.926 0.011 43.851", "As 1.919 4.018 43.853", "Ga 1.997 2.014 45.264", "Ga 6.004 6.022 45.264", "Ga 1.997 6.022 45.264", "Ga 6.004 2.014 45.264", "As 4.001 1.939 46.677", "As -0.007 5.947 46.676", "As 4.001 6.099 46.677", "As -0.007 2.091 46.676", "In -0.006 0.011 48.206", "In 4.001 4.019 48.205", "Ga 4.001 0.011 48.199", "Ga -0.006 4.019 48.198", "As 2.079 0.012 49.728", "As 6.086 4.019 49.727", "As 5.924 0.012 49.728", "As 1.916 4.019 49.727", "Ga 1.998 2.016 51.139", "Ga 6.006 6.023 51.139", "Ga 1.998 6.023 51.139", "Ga 6.006 2.016 51.139", "As 4.002 1.952 52.551", "As -0.005 5.959 52.551", "As 4.002 6.087 52.551", "As -0.005 2.080 52.551", "In -0.004 0.012 54.105", "In 4.003 4.020 54.105", "Ga 4.003 0.012 54.050", "Ga -0.005 4.020 54.050", "As 2.104 0.013 55.601", "As 6.111 4.020 55.601", "As 5.902 0.013 55.601", "As 1.894 4.020 55.601", "Ga 2.000 2.017 57.008", "Ga 6.007 6.024 57.008", "Ga 2.000 6.024 57.008", "Ga 6.007 2.017 57.008"]}, "run_times": ["r²SCAN relaxation in our DFT code, 23 runs (160 atoms): 259 to 877 s each on 16 vCPUs (AMD EPYC).", "search of the dopant's sites with the learned potential PET-MAD (160 atoms): 151 s on 16 vCPUs (Intel Xeon).", "r²SCAN single point in our DFT code, 12 runs (2 to 160 atoms): 5 to 130 s each on 16 vCPUs (AMD EPYC).", "r²SCAN single point in our DFT code, 17 runs (160 atoms): 219 to 714 s each on 32 vCPUs (AMD EPYC).", "HSE06 single point in our DFT code, 10 runs (160 atoms): 158 to 274 s each on 32 vCPUs (AMD EPYC).", "r²SCAN relaxation in our DFT code, 4 runs (320 atoms): 176 to 508 s each on 32 vCPUs (AMD EPYC).", "r²SCAN single point in our DFT code, 4 runs (320 atoms): 582 to 727 s each on 60 vCPUs (AMD EPYC, Intel Xeon).", "r²SCAN band edges of a bulk crystal in our DFT code, 4 runs (2 to 8 atoms): 2 to 16 s each on 16 vCPUs (AMD EPYC).", "HSE06 band edges of a bulk crystal in our DFT code, 2 runs (2 to 8 atoms): 8 to 35 s each on 16 vCPUs (AMD EPYC)."]}